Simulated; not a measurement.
{"formula": "LaZr4Zn5", "space_group": "P4/mmm", "property": "magnetic ground state among collinear orders", "method": {"name": "r²SCAN", "program": "dft", "known_error": "On metals with no moment on V to Ni or in an f shell in our tests, it told rightly whether a magnet has a net moment or is an antiferromagnet in 4 of 7, gave moments to 7 of 18 that have no magnetic order, and made weak magnets' moments several times too large. Its competing phases and elements may have used any of our builds. Put on one zero, their energies agreed within 0.13 meV per atom in nine of ten, but about one magnetic run in fifty ended in another state."}, "notes": ["The moments are spins alone, and a site's is that within a sphere whose radius is about 0.4 of its atom's shortest bond.", "The polarisation is averaged over about 0.1 eV."], "caution": "Some of these results are doubtful; see the notes after them.", "values": {"magnetic_order": "ferromagnetic", "kind_of_order_is_decided_in_this_method": false, "net_moment_μB_per_formula_unit": 0.17, "magnetisation_T": 0.01, "site_moments_μB": {"La": 0.08}, "spin_polarisation_at_fermi_level_percent": 2, "list_of_orders": [{"order": "parallel spins", "energy_meV_per_magnetic_atom": 0}, {"order": "no moments", "energy_meV_per_magnetic_atom": 2.4}]}, "structure": {"cell": {"a": 3.379, "c": 17.258}, "sites": [["La", "1a", 0, 0, 0], ["Zr", "2g", 0, 0, 0.2154], ["Zr", "2g", 0, 0, 0.4053], ["Zn", "1d", 0.5, 0.5, 0.5], ["Zn", "2h", 0.5, 0.5, 0.1278], ["Zn", "2h", 0.5, 0.5, 0.3109]], "relaxed_in": "r²SCAN", "starting_structure": "a calculated one from the Alexandria database"}, "ground_state": {"method": "r²SCAN", "program": "dft", "energy_above_hull_meV_per_atom": 28}, "notes_on_the_results": {"notes": ["By their coarse meshes of k-points, the list's energies can be several meV off.", "The magnetic order is undecided, since the lowest states are too close to rank with confidence. The values are for one of them. DFT often gives a metal weak moments that the real one lacks, so this one's may not be real.", "No state is clearly lower than this one, of those found from six collinear starts. The list's distances and energies, per La, are from rougher runs with fewer k-points, on the structure relaxed from parallel spins. With the full k-points, and relaxed only where that promised a gain, the best other state lies 0.6 meV per La higher. One rougher run, whose opposed spins are slight within the atomic spheres, ended 0.2 meV per La below parallel spins, and isn't counted among the other states."]}}